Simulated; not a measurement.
{"formula": "Y2ScNi", "space_group": "Pnma", "property": "orbital make-up of the electronic states", "method": {"name": "r²SCAN, with Löwdin's projections of the states", "program": "our DFT code", "known_error": "In our tests on 61 crystals, our DFT code and VASP agreed within 0.05 eV on a centre and 1 point on a share nine times in ten, but another choice of orbitals often changes a share by 10 to 60% of itself, and typically moves a centre by 0.1 eV, or by 0.3 for an early metal's d and 0.7 for a metal's p."}, "notes": ["Our DFT code projects the states on free atoms' orbitals, made orthogonal by Löwdin's method, and our own script averages over energy, so counts and shares are approximate.", "A shell's centre is the mean energy of the middle 80% of its filled states, over all its element's atoms, and its marks are the means around their 10% and 90% points. Its count includes its share of the bonds, so a formally empty shell has one too.", "Energies are from the Fermi level, and states are counted down to −12 eV, or −17 for Y 4d and Sc 3d. A shell may have gaps between its marks, so its centre is a mean and needn't be a level. Weight in a distant band can pull a mark far out, and the centre too.", "Densities of states are of both spins, and are converged to about 5%, except beside narrow peaks and in dips. Those at the Fermi level are averaged over about 0.1 eV, so beside a steep edge they take in its tail.", "The rest of the states lies in shells that aren't named, such as most elements' outer s, or in no orbital, as between the atoms. Most metals' empty p shells aren't projected on, so their neighbours' counts and shares take in part of that weight.", "The d shells of Y and Sc are wide enough to take in part of the neighbours' states, so their weight in the filled states and at the Fermi level can be too high."], "structure": {"cell": {"a": 6.675, "b": 9.362, "c": 6.257}, "sites": [["Y", "8d", 0.1869, 0.0658, 0.1846], ["Sc", "4c", 0.0445, 0.25, 0.6421], ["Ni", "4c", 0.3973, 0.25, 0.4798]], "relaxed_in": "r²SCAN", "starting_structure": "a calculated one from the Alexandria database"}, "values": {"filled_shells": {"Y 4d": {"electrons_per_atom": 2.2, "centre_eV": -1.38, "lower_mark_eV": -2.9, "upper_mark_eV": -0.2}, "Sc 3d": {"electrons_per_atom": 1.7, "centre_eV": -1.25, "lower_mark_eV": -2.6, "upper_mark_eV": -0.2}, "Ni 3d": {"electrons_per_atom": 8.8, "centre_eV": -2.18, "lower_mark_eV": -2.5, "upper_mark_eV": -1.6}}, "states_at_the_fermi_level_per_eV_per_atom": 1.11, "mean_states_per_eV_per_atom_in_ranges_from_the_fermi_level": {"−1.5 to 0 eV": 0.82, "−0.3 to 0 eV": 1.03, "0 to 0.3 eV": 0.96, "0 to 1.5 eV": 1.26}, "shares_at_the_fermi_level_percent": {"Y 4d": 45, "Sc 3d": 27, "Ni 3d": 9, "the rest": 20}, "states_at_the_fermi_level_per_eV_per_atom_of_its_element": {"Y 4d": 1.0, "Sc 3d": 1.18, "Ni 3d": 0.38}}, "ground_state": {"method": "r²SCAN", "program": "our DFT code", "energy_above_hull_meV_per_atom": 35, "magnetic_order": "none"}, "notes_on_the_results": {"notes": ["Within 1.5 eV of the Fermi level the density of states, per eV and atom and averaged over about 0.1 eV, is highest (1.89) at +1.20 eV. Within 1.5 eV of the Fermi level it is lowest (0.47) at −1.15 eV."]}, "run_times": {"this_property": ["Our DFT code, r²SCAN single point with density of states (16 atoms, 144 k-points, 770-point k-mesh for the density of states): 53 s on 16 vCPUs (AMD EPYC)."]}}